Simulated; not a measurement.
{"formula": "Ba2NiMoO6", "space_group": "Fm-3m", "property": "shifts of the vibrations at Γ with pressure", "method": {"name": "harmonic modes at Γ, from force constants by displacements in r²SCAN+U, in cells with 2% less and more volume, with the shape and atoms relaxed, in the same magnetic order", "program": "The DFT code, with our own scripts for the modes and their slopes", "known_error": "We haven't tested a magnet's slopes against measurement, but in 14 insulators without moments, half of 62 measured slopes, all under 10 cm⁻¹ per GPa, were met within 0.4."}, "notes": ["A Grüneisen parameter is −d ln ν/d ln V, and a slope is that times the frequency over the bulk modulus, both at zero pressure and 0 K.", "In our tests, two codes' Grüneisen parameters differed by up to 0.15 for lines above 170 cm⁻¹, and mostly by up to 0.4 for those from 90 to 150, and none under 90 was compared. For a line near 90 cm⁻¹ that pressure softens fast, they were −5.9 and −4.4.", "Polar modes are taken at their transverse frequencies.", "The magnetic order lowers the symmetry, and so splits some lines. Their means are given.", "The remaining notes are on the crystal's structure and ground state.", "In our tests on oxides of divalent Mn or Ni, the gap in r²SCAN with a U was mostly too narrow, by up to 1.8 eV.", "r²SCAN+U can choose the wrong magnetic order, or give one to a crystal that really has none."], "values": {"highest_mode_slope_cm-1_per_GPa": 5.5, "highest_mode_gruneisen_parameter": 1.02, "least_gruneisen_parameter_of_modes_from_50_cm-1": 0.56, "modes": [{"frequency_cm-1": 123, "symmetry": "T2g", "allowed_in": "Raman", "gruneisen_parameter": 2.0, "slope_cm-1_per_GPa": 1.7, "kinetic_energy_and_motion": "Ba 100%"}, {"frequency_cm-1": 146, "symmetry": "T1u", "allowed_in": "infrared", "gruneisen_parameter": 2.5, "slope_cm-1_per_GPa": 2.6, "kinetic_energy_and_motion": "Ba 47%, O 19%, Ni 17%"}, {"frequency_cm-1": 150, "symmetry": "T1g", "allowed_in": "neither Raman nor infrared", "gruneisen_parameter": 1.7, "slope_cm-1_per_GPa": 1.8, "kinetic_energy_and_motion": "O 100%"}, {"frequency_cm-1": 223, "symmetry": "T1u", "allowed_in": "infrared", "gruneisen_parameter": 3.82, "slope_cm-1_per_GPa": 5.9, "kinetic_energy_and_motion": "Ni 70%, O 23%"}, {"frequency_cm-1": 283, "symmetry": "T2u", "allowed_in": "neither Raman nor infrared", "gruneisen_parameter": 1.02, "slope_cm-1_per_GPa": 2.0, "kinetic_energy_and_motion": "O 100%"}, {"frequency_cm-1": 351, "symmetry": "T1u", "allowed_in": "infrared", "gruneisen_parameter": 0.56, "slope_cm-1_per_GPa": 1.4, "kinetic_energy_and_motion": "Mo 53%, O 45%"}, {"frequency_cm-1": 434, "symmetry": "T2g", "allowed_in": "Raman", "gruneisen_parameter": 0.63, "slope_cm-1_per_GPa": 1.9, "kinetic_energy_and_motion": "O 100%"}, {"frequency_cm-1": 525, "symmetry": "Eg", "allowed_in": "Raman", "gruneisen_parameter": 2.08, "slope_cm-1_per_GPa": 7.6, "kinetic_energy_and_motion": "O 100%; stretches Mo–O"}, {"frequency_cm-1": 554, "symmetry": "T1u", "allowed_in": "infrared", "gruneisen_parameter": 1.66, "slope_cm-1_per_GPa": 6.4, "kinetic_energy_and_motion": "O 94%; stretches Mo–O"}, {"frequency_cm-1": 777, "symmetry": "A1g", "allowed_in": "Raman", "gruneisen_parameter": 1.02, "slope_cm-1_per_GPa": 5.5, "kinetic_energy_and_motion": "O 100%; stretches Mo–O"}], "bulk_modulus_GPa": 144}, "structure": {"cell": {"a": 8.068}, "sites": [["Ba", "8c", 0.25, 0.25, 0.25], ["Ni", "4a", 0, 0, 0], ["Mo", "4b", 0.5, 0.5, 0.5], ["O", "24e", 0.2613, 0, 0]], "relaxed_in": "r²SCAN+U (U = 2.4 eV on Ni and 2.7 eV on Mo)", "starting_structure": "a measured one from the Crystallography Open Database"}, "ground_state": {"method": "r²SCAN+U", "program": "dft", "energy_above_hull_meV_per_atom": 0, "magnetic_order": "antiferromagnetic"}, "notes_on_the_results": {"notes": ["A separate calculation of its harmonic spectrum, by frozen waves, found no imaginary mode at its own wavevectors."]}, "run_times": {"this_property": ["r²SCAN+U relaxation in a fixed cell, 5 runs (20 atoms, 196 k-points, spin-polarised): from 16 s (1 step) to 25 s (3 steps) on 16 vCPUs (AMD EPYC), summing to 1.7 min.", "r²SCAN+U finite-difference Γ-point phonons with their ground state, 3 runs (20 atoms, 64 k-points, spin-polarised): 2.9 to 3.8 min each on 16 vCPUs (AMD EPYC), summing to 9.7 min.", "Together these used 3.0 vCPU-hours."]}}